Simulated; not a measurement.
{"formula": "SrAlF5", "space_group": "P2_1/c", "property": "point defect", "of": {"defect": "Li on Sr's site", "site": ["Sr", "4e", 0.2642, 0.7202, 0.5395]}, "method": {"name": "r²SCAN supercell at one k-point, searched from several starting structures in PBEsol, corrected for its size, and set against HSE06's band edges", "program": "VASP 6.6.1, with our DFT code for the band edges and the permittivity, and pydefect 0.10.1 for the correction", "known_error": "Twenty-four acceptors' levels were 0.26 eV from measured ones on average, and mostly too deep; formation energies were 0.5 eV off for Schottky and Frenkel pairs, nearly all in halides, and a like calculation of neutral oxygen vacancies was 0.8 eV off."}, "notes": ["Charges from +1 to −1 were calculated, in a supercell of 112 atoms whose images lie 11.6 Å apart. There, at one mean-value k-point, away from Γ, VASP relaxed nine defect structures with PBEsol, and then, with r²SCAN, the best at each charge that the defect held. A relaxation stops, often at its first step in the second functional, once it is predicted to gain under 4 meV more in the first or 8 meV in the second, and that gain is counted. One that runs out of steps may have up to 50 meV left. The size correction (after Kumagai and Oba) uses a static permittivity of 6.6 to 7.2 by axis. Of two sites it is on the one that is lowest at a charge of −1, by 0.11 eV in PBEsol. Its other charges were started only there, and on another site its levels may differ.", "Only the nearest neighbours are listed, so longer bonds may be left out.", "The remaining notes are on the crystal's structure and ground state.", "The gap of a halide in r²SCAN is typically 25 to 35% too narrow, by our tests."], "caution": "Some of these results are doubtful; see the notes after them.", "values": {"stable_charges": null, "transition_levels": null, "formation_energy_with_fermi_level_at_valence_band_top_eV": null, "formation_energy_with_fermi_level_in_mid_gap_eV": null}, "structure": {"cell": {"a": 8.93, "b": 7.446, "c": 13.425, "beta": 127.51}, "sites": [["Sr", "4e", 0.1752, 0.2183, 0.3595], ["Sr", "4e", 0.2642, 0.7202, 0.5395], ["Al", "4e", 0.2961, 0.206, 0.6641], ["Al", "4e", 0.3052, 0.6962, 0.3133], ["F", "4e", 0.0747, 0.2142, 0.6367], ["F", "4e", 0.1179, 0.7303, 0.1507], ["F", "4e", 0.1517, 0.5616, 0.3314], ["F", "4e", 0.2226, 0.611, 0.8489], ["F", "4e", 0.2295, 0.0511, 0.5428], ["F", "4e", 0.2392, 0.1111, 0.0604], ["F", "4e", 0.3704, 0.0122, 0.7757], ["F", "4e", 0.3978, 0.1628, 0.3023], ["F", "4e", 0.458, 0.6901, 0.7865], ["F", "4e", 0.4906, 0.6811, 0.4766]], "relaxed_in": "r²SCAN", "starting_structure": "a measured one from the Crystallography Open Database"}, "ground_state": {"method": "r²SCAN", "program": "our DFT code", "energy_above_hull_meV_per_atom": 0, "magnetic_order": "none"}, "notes_on_the_results": {"notes": ["The band edges are HSE06's, by our DFT code, 9.8 eV apart. Aligned by the mean electrostatic potential, HSE06's valence-band top lies 1.12 eV below r²SCAN's, and its conduction-band bottom 0.26 eV above r²SCAN's, whose gap is 8.44 eV with the supercell's settings. Unless it is said below, a deep level stays put while those edges move, so its depth changes by that edge's shift.", "The defect's levels aren't settled, since at a charge of +1 a run didn't finish or didn't settle.", "The study goes on without counting those runs of the defect, so none of the numbers below is settled. As the Fermi level rises through the gap, the defect's charge goes from 0 to −1. (0/−1) lies 3.04 eV above the valence-band top and 6.78 eV below the conduction-band bottom: its hole traps itself on a single F (one with 1 Al and 1 Sr neighbours). That comes from the closed shell's own orbital, counted from the band edge, which avoids the self-interaction that spreads such a carrier. This level moves with that edge, so HSE06's shift is no part of its depth. A missing state could only deepen the acceptor level.", "At a charge of −1, it has 3 F at 1.86 to 1.90 Å, where Sr had 9 F at 2.49 to 2.67 Å (of which 6 F are now 2.91 to 3.59 Å away), and lies 1.0 Å off the site. At a charge of 0 the defect has the trapped hole. 93% of its orbital is on one F. The F's bond to Al, of 1.75 Å, lengthens by 0.39 Å, and its bond to Sr, of 2.44 Å, lengthens by 0.39 Å. The angle between those two bonds closes from 106° to 95°.", "Formation energy, not settled: −0.77 eV with the Fermi level in mid-gap (1.10 eV at the valence-band top and −5.68 eV at the conduction-band bottom), under the conditions of growth that favour the defect most, with chemical potentials, counted from the elements at 0 K, of −5.34 eV for Li and −10.73 eV for Sr, in equilibrium with F₂ gas at 1000 K and 1 bar, solid AlF₃ from the Materials Project and solid Li₃AlF₆ from the Materials Project. Where the energy is below zero, the defect would form until it had moved the Fermi level.", "At a charge of 0 the defect can capture an electron from the conduction-band bottom, which frees 6.78 eV. Its luminescence isn't settled, since its levels aren't, so these numbers are only for information. The atoms then move, by 4.4 amu^½ Å in mass-weighted distance, and give 2.41 eV to phonons, so the emission peaks at 4.37 eV. Of that relaxation, 0.60 eV is the correction for the cell's size, mostly for the ions' polarisation beyond it. The motion and its forces are only those within the cell. By the forces that set off that motion, the phonons' mean energy is 49 meV, and so the Huang–Rhys factor is 49. That makes the band 0.81 eV wide at half its height in the cold, and 0.94 eV at 300 K. The two states' parabolas cross 2.0 eV up, which is the classical barrier to capture without light. Any error in HSE06's gap passes into these energies.", "At a charge of +1 at least one starting structure didn't settle, or rearranged the whole cell, and is left out."]}, "run_times": {"this_property": ["Our DFT code, r²SCAN single point (56 atoms, 18 k-points): 13 s on 16 vCPUs (Intel Xeon).", "Our DFT code, HSE06 single point with band energies (56 atoms, 8 k-points, bands at 2 k-points): 1.7 min on 32 vCPUs (AMD EPYC).", "Our DFT code, r²SCAN single point with band energies (56 atoms, 36 k-points, bands at 4 k-points): 33 s on 16 vCPUs (Intel Xeon).", "Our DFT code, r²SCAN DFPT Γ-point phonons, permittivity and Born charges with their ground state (56 atoms, 18 k-points, further k-points of its own for the field's response): 5.7 min on 16 vCPUs (Intel Xeon).", "pydefect, finite-size charge corrections, 18 runs: 2 to 3 s each on 4 vCPUs (AMD EPYC), summing to 45 s.", "Its runs, timed or not, include those on the perfect crystal, and any on an element, but not those behind its hull of competing phases."]}}